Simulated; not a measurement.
{"formula": "Ca2[B3O4(OH)4]Cl", "space_group": "P2_1/c", "property": "effective masses", "method": {"name": "r²SCAN without spin–orbit coupling or phonons, as the bare bands' conductivity masses, averaged over each edge's carriers at 300 K", "program": "The DFT code and BoltzTraP2 26.3.1", "known_error": "We have no test on bands as narrow as its holes', whose masses depend strongly on the functional, and whose real carriers often hop as small polarons, while in our tests the electrons' masses of 12 semiconductors were 8% off HSE06's."}, "notes": ["A carrier's mass is the harmonic mean over directions.", "The distance to the next band is the least at one k-point, among the states within 0.1 eV of the edge.", "A density-of-states mass gives the effective density of states at 300 K, and can lie under the conductivity mass where a band isn't parabolic.", "Coordinates of k are in the reciprocal axes of the conventional cell.", "The remaining notes are on the crystal's structure and ground state.", "The gap in r²SCAN is typically 20 to 30% too narrow, by our tests."], "structure": {"cell": {"a": 7.947, "b": 7.238, "c": 12.554, "beta": 93.71}, "sites": [["Ca", "4e", 0.0175, 0.1423, 0.2013], ["Ca", "4e", 0.408, 0.6586, 0.7381], ["H", "4e", 0.1562, 0.2088, 0.9065], ["H", "4e", 0.2693, 0.5433, 0.5311], ["H", "4e", 0.3261, 0.224, 0.116], ["H", "4e", 0.4507, 0.0703, 0.4184], ["B", "4e", 0.1005, 0.7272, 0.5859], ["B", "4e", 0.1701, 0.5872, 0.9285], ["B", "4e", 0.2964, 0.4989, 0.1098], ["O", "4e", 0.0559, 0.1704, 0.8652], ["O", "4e", 0.0719, 0.7207, 0.9749], ["O", "4e", 0.1617, 0.5744, 0.8213], ["O", "4e", 0.1775, 0.6255, 0.1527], ["O", "4e", 0.2109, 0.5588, 0.5964], ["O", "4e", 0.2762, 0.0226, 0.4935], ["O", "4e", 0.2824, 0.1839, 0.6627], ["O", "4e", 0.4719, 0.572, 0.1393], ["Cl", "4e", 0.3965, 0.5624, 0.3855]], "relaxed_in": "r²SCAN", "starting_structure": "a measured one from the Crystallography Open Database"}, "values": {"electron_mass_mₑ": 0.58, "electron_masses_by_direction_mₑ": {"along b": 0.52, "at 8° from a": 0.57, "at 8° from the normal to the ab plane": 0.67}, "electron_density_of_states_mass_mₑ": 0.57, "effective_density_of_conduction_states_at_300_K_per_cm3": 1.1e+19, "conduction_bottom_at": "Γ", "distance_to_the_next_conduction_band_eV": 0.5, "hole_mass_mₑ": 10, "hole_masses_by_direction_mₑ": {"at 27° from [101]": 6.6, "along b": 11, "along [10−1]": 19}, "hole_density_of_states_mass_mₑ": 7.3, "effective_density_of_valence_states_at_300_K_per_cm3": 5e+20, "valence_top_at": "zone-boundary point k = (0.5, 0, 0)", "distance_to_the_next_valence_band_eV": 0.0}, "ground_state": {"method": "r²SCAN", "program": "dft", "energy_above_hull_meV_per_atom": 0, "magnetic_order": "none"}, "run_times": {"this_property": ["r²SCAN single point with band energies, 6 runs (72 atoms, 18 k-points): from 32 s (bands at 30 k-points) to 2.0 min (bands at 320 k-points) on 16 vCPUs (AMD EPYC), summing to 8.0 min.", "BoltzTraP2, band interpolation and Boltzmann transport (72 atoms, 14 bands, 476 irreducible k-points): 12 s on 4 vCPUs (AMD EPYC).", "Together these used 2.1 vCPU-hours."]}}